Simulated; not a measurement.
{"formula": "Cu6OF11", "space_group": "P1", "property": "band gap", "method": {"name": "HSE06, without phonons or spin–orbit coupling", "program": "dft", "known_error": "In our tests on nine magnetic oxides of copper, HSE06's gap was always wider than the measured one, by 1.4 eV on average."}, "notes": ["Whether the gap is direct is left open, since the calculated cell is nearly 3 copies of a smaller one, whose bands it folds together.", "HSE06 can hold up moments and open a false gap in a compound of more than divalent copper that is really a metal.", "The remaining notes are on the crystal's structure and ground state.", "r²SCAN can choose the wrong magnetic order, or give one to a crystal that really has none."], "caution": "The crystal's structure or ground state is in some doubt; see the notes after the results.", "values": {"band_gap_eV": 2.05, "gap_type": null, "least_direct_gap_eV": null}, "structure": {"cell": {"a": 4.556, "b": 4.553, "c": 9.775, "alpha": 89.25, "beta": 83.42, "gamma": 88.6}, "sites": [["Cu", "1a", 0, 0, 0], ["Cu", "1a", -0.0008, 0.9961, 0.3429], ["Cu", "1a", 0.4613, 0.5301, 0.4944], ["Cu", "1a", 0.4943, 0.495, 0.8278], ["Cu", "1a", 0.5017, 0.4969, 0.1662], ["Cu", "1a", 0.9957, 0.9961, 0.6551], ["O", "1a", 0.1879, 0.8314, 0.498], ["F", "1a", 0.2067, 0.8048, 0.8449], ["F", "1a", 0.2086, 0.8015, 0.1845], ["F", "1a", 0.2635, 0.3248, 0.6472], ["F", "1a", 0.2794, 0.3012, 0.3145], ["F", "1a", 0.2887, 0.2987, 0.9854], ["F", "1a", 0.699, 0.6984, 0.6758], ["F", "1a", 0.6982, 0.7156, 0.344], ["F", "1a", 0.714, 0.6984, 0.0159], ["F", "1a", 0.7583, 0.223, 0.4778], ["F", "1a", 0.7849, 0.1893, 0.8152], ["F", "1a", 0.7992, 0.193, 0.1612]], "relaxed_in": "r²SCAN", "starting_structure": "a calculated one from the Materials Project"}, "ground_state": {"method": "r²SCAN", "program": "dft", "energy_above_hull_meV_per_atom": 39, "band_gap_eV": 0.31, "magnetic_order": "ferrimagnetic", "kind_of_order_is_decided_in_this_method": false}, "notes_on_the_results": {"notes": ["The remaining notes are on the crystal's structure and ground state.", "The magnetic order is undecided, since the lowest states are too close to rank with confidence."]}, "run_times": {"this_property": ["HSE06 single point with band energies (18 atoms, 50 k-points, bands at 9 k-points, spin-polarised): 1.8 min on 16 vCPUs (AMD EPYC)."]}}